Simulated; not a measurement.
{"formula": "NH4(H2O2)F", "space_group": "Pnma", "property": "Bader charges", "method": {"name": "r²SCAN+rVV10, with Bader's analysis of the density", "program": "our DFT code", "known_error": "In our tests on over 100 crystals, our DFT code's and VASP's mean charges of an element differed by 0.01 e in the median, and by about 0.3 e at most, in perchlorates, where our DFT code's match a calculation with all the electrons."}, "notes": ["Sites are numbered by element in the order of the structure's list, and are given only where an element's atoms differ by 0.05 e or more.", "A Bader charge is not an oxidation state: in a salt it's usually smaller, and in an alloy it also counts how the atoms share the space.", "Our own script averages the atoms' charges, and gives any maximum of the density on a bond between two like atoms of a non-metal or metalloid to those atoms.", "The remaining notes are on the crystal's structure and ground state.", "In a crystal of molecules, the gap in r²SCAN+rVV10 was typically 35 to 45% narrower than by G₀W₀ in our tests."], "structure": {"cell": {"a": 7.65, "b": 9.048, "c": 4.36}, "sites": [["N", "4c", 0.1947, 0.25, 0.225], ["H", "4c", 0.2677, 0.25, 0.0254], ["H", "4c", 0.2782, 0.25, 0.4128], ["H", "8d", 0.0185, 0.5957, 0.2721], ["H", "8d", 0.117, 0.157, 0.2331], ["O", "8d", 0.0298, 0.5019, 0.6596], ["F", "4c", 0.4076, 0.25, 0.7165]], "relaxed_in": "r²SCAN+rVV10", "starting_structure": "a measured one from the Crystallography Open Database"}, "values": {"mean_charges_e": {"N": -1.21, "H": 0.56, "O": -0.67, "F": -0.8}, "charges_of_unlike_sites_e": {"H1": 0.52, "H2": 0.53, "H3": 0.66, "H4": 0.5}, "mean_basin_volumes_Å3": {"N": 15.3, "H": 2.1, "O": 16.0, "F": 15.8}}, "ground_state": {"method": "r²SCAN+rVV10", "program": "our DFT code", "energy_above_hull_meV_per_atom": 271, "magnetic_order": "none"}, "notes_on_the_results": {"notes": ["The remaining notes are on the crystal's structure and ground state.", "Its volume ends 8% smaller than in the measured structure from which it began. The calculation leaves out thermal and zero-point expansion."]}, "run_times": {"this_property": ["Our DFT code, r²SCAN+rVV10 single point with Bader charges (40 atoms, 120 k-points): 11 s on 16 vCPUs (Intel Xeon)."]}}